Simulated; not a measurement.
{"formula": "Ba2LaTaO6", "space_group": "P2_1/c", "property": "point defect", "of": {"defect": "Y on Ba's site"}, "method": {"name": "r²SCAN supercell at one k-point, searched from several starting structures in PBEsol, relaxed in VASP, given its energies by single points in our DFT code, corrected for its size, and set against HSE06's band edges", "program": "VASP 6.6.1 for the supercells' structures, with our DFT code for their energies, our DFT code for the band edges and the permittivity, and pydefect 0.10.1 for the correction", "known_error": "Twenty donors' levels were 0.15 eV from measured ones on average, but the seven deeper than 0.1 eV were 0.4 off and the worst 1.4; formation energies were 0.5 eV off for Schottky and Frenkel pairs, nearly all in halides, and a like calculation of neutral oxygen vacancies was 0.8 eV off. All those tests but the oxygen vacancies' had VASP's energies for the supercells, and not our DFT code's. The cells weren't relaxed again in our DFT code, which would usually change the energies only slightly. A capture's relaxation and emission peak are more sensitive to that."}, "notes": ["Charges from +1 to −1 were calculated, in a supercell of 80 atoms whose images lie 12.2 Å apart. There, at one mean-value k-point, away from Γ, VASP relaxed twelve defect structures with PBEsol, and then, with r²SCAN, the best at each charge that the defect held. A relaxation stops, often at its first step in the second functional, once it is predicted to gain under 4 meV more in the first or 8 meV in the second, and that gain is counted. One that runs out of steps may have up to 50 meV left. The size correction (after Kumagai and Oba) uses a static permittivity of 31 to 47 by axis.", "The remaining notes are on the crystal's structure and ground state.", "In a wide-gap oxide of Ti, V, Nb, Ta, Mo or W, the gap in r²SCAN is typically 0 to 15% below the measured edge of absorption, by our tests."], "values": {"host_band_gap_eV": 5.09, "stable_charges": [1, 0], "further_charges_may_be_stable": true, "transition_levels": [{"charges": "+1/0", "above_valence_band_eV": 4.72, "below_conduction_band_eV": 0.37, "kind": "electron localised at the defect"}], "formation_energy_with_fermi_level_at_valence_band_top_eV": {"+1": -1.83, "0": 2.89, "-1": 8.36}, "formation_energy_with_fermi_level_in_mid_gap_eV": 0.71, "growth_for_these_energies": {"favours_the_defect": "most", "chemical_potentials_from_elements_at_0_K_eV": {"Y": -2.72, "Ba": -1.04}, "in_equilibrium_with": ["elemental Ta", "solid La₂O₃ from the Materials Project", "solid La₃TaO₇ from the Materials Project", "solid Ba₂YTaO₆ from the Materials Project"]}, "unpaired_electrons": {"+1": 0, "0": 1}, "capture_of_a_carrier": {"charge_before": 0, "captures": "hole", "zero_phonon_line_eV": 4.72, "relaxation_energy_eV": 0.95, "mean_phonon_energy_meV": 70, "huang_rhys_factor": 13.5, "classical_barrier_to_nonradiative_capture_eV": 3.76, "emission_peak_if_radiative_eV": 3.78, "emission_width_at_300_K_eV": 0.65}}, "structure": {"cell": {"a": 6.165, "b": 6.097, "c": 10.537, "beta": 125.15}, "sites": [["Ba", "4e", 0.2585, 0.0067, 0.752], ["La", "2a", 0, 0, 0], ["Ta", "2d", 0.5, 0, 0.5], ["O", "4e", 0.2029, 0.0045, 0.2737], ["O", "4e", 0.3053, 0.7222, 0.0387], ["O", "4e", 0.3227, 0.2395, 0.5391]], "relaxed_in": "r²SCAN", "starting_structure": "a calculated one from the Materials Project"}, "ground_state": {"method": "r²SCAN", "program": "our DFT code", "energy_above_hull_meV_per_atom": 0, "magnetic_order": "none"}, "notes_on_the_results": {"notes": ["Aligned by the mean electrostatic potential, HSE06's valence-band top lies 0.72 eV below r²SCAN's, and its conduction-band bottom 0.23 eV above r²SCAN's, whose gap is 4.15 eV with the supercell's settings. These values leave out spin–orbit coupling, which narrows the ground state's gap by 0.02 eV. Unless it is said below, a deep level stays put while those edges move, so its depth changes by that edge's shift.", "The formation energies and levels are from single points in our DFT code with r²SCAN, at the same k-point, on the structures that VASP relaxed: the perfect cell's and the defect's at charges of +1, 0 and −1, and also as the trapped electron distorts it. The elements' energies are our DFT code's too, as the chemical potentials are. The structures, the spins, the orbitals that decide which states count and the relaxation that follows a capture are VASP's. So are r²SCAN's own gap and band edges above, and the energy by which the perfect crystal traps a carrier, which therefore compares only roughly with the energies here.", "At the level (+1/0) the electron is localised on a single Ta (one with 6 O neighbours). Its energy is taken from the orbital that it fills, in the distorted cell with that orbital empty, since r²SCAN would spread it out, and moves with the conduction-band bottom from r²SCAN to HSE06. It isn't known whether the defect can turn negative, since no starting structure put a second electron into the first one's distortion.", "At a charge of +1, it has 6 O at 2.32 to 2.42 Å, where Ba had 8 O at 2.70 to 3.21 Å (of which 3 O are now 3.48 to 3.93 Å away), and lies 0.7 Å off the site. At a charge of 0 the defect has the localised electron. 70% of its orbital is on one Ta. The Ta's 6 bonds to O, of 1.98 to 2.08 Å, lengthen by between 0.00 and 0.12 Å.", "At a charge of −1 it or the atoms near it can rearrange, but the best such structure that was found misses being stable by 0.37 eV where it comes nearest: it has 6 O at 2.34 to 2.59 Å, where Ba had 8 O at 2.70 to 3.21 Å (of which 3 O are now 3.68 to 3.89 Å away), and lies 1.0 Å off the site.", "At a charge of 0 the defect can capture a hole from the valence-band top, which frees 4.72 eV. The atoms then move, by 2.7 amu^½ Å in mass-weighted distance, and give 0.95 eV to phonons, so the emission peaks at 3.78 eV. Of that relaxation, 0.35 eV is the correction for the cell's size, mostly for the ions' polarisation beyond it. The motion and its forces are only those within the cell. By the forces that set off that motion, the phonons' mean energy is 70 meV, and so the Huang–Rhys factor is 14. That makes the band 0.61 eV wide at half its height in the cold, and 0.65 eV at 300 K. The two states' parabolas cross 3.8 eV up, which is the classical barrier to capture without light. Any error in HSE06's gap passes into these energies. Stiff modes rule the phonons' mean energy, so the Huang–Rhys factor is a lower bound. The hole is taken from its band's edge, though by this method it first traps itself in this crystal, by 0.67 eV, which would lower the zero-phonon line by as much. In our tests in GaN, this method's emission peaks were 0.15 to 0.9 eV too low.", "O₂ is taken as no richer than at 1000 K and 1 bar, and all else is at 0 K. With the Fermi level less than 1.83 eV above the valence-band top its energy is below zero, so it would form until it had pushed the Fermi level back.", "Only the nearest neighbours are listed, so longer bonds may be left out. Where Y has a partly filled d shell, its levels are less sure, since r²SCAN misplaces such a shell. In such a compound of Ta, HSE06's gap may be too wide as well as too narrow, and the levels' depths err with it. The edges' error also passes into the formation energies of charged states, and of those with a shallow or localised carrier."]}, "run_times": {"this_property": ["Our DFT code, r²SCAN single point (20 atoms, 36 k-points): 9 s on 4 vCPUs (AMD EPYC).", "Our DFT code, r²SCAN single point (20 atoms, 108 k-points): 12 s on 16 vCPUs (AMD EPYC).", "Our DFT code, HSE06 single point with band energies (20 atoms, 18 k-points, bands at 4 k-points): 1.7 min on 16 vCPUs (AMD EPYC).", "Our DFT code, r²SCAN single point with band energies (20 atoms, 75 k-points, bands at 4 k-points): 13 s on 4 vCPUs (AMD EPYC).", "Our DFT code, r²SCAN DFPT Γ-point phonons, permittivity and Born charges with their ground state (20 atoms, 36 k-points, further k-points of its own for the field's response): 80 s on 16 vCPUs (AMD EPYC).", "pydefect, finite-size charge corrections, 23 runs: 2 to 3 s each on 4 vCPUs, summing to 48 s.", "Our DFT code, r²SCAN single point, 5 runs (80 atoms, 1 k-point): from 35 s (charged cell) to 71 s (spin-polarised) on 4 vCPUs (Intel Xeon), summing to 4.6 min.", "Our DFT code, r²SCAN single point with band energies (20 atoms, 75 k-points, bands at 14 k-points): 28 s on 4 vCPUs (Intel Xeon).", "Its runs, timed or not, include those on the perfect crystal, and any on an element, but not those behind its hull of competing phases."]}}